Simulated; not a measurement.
{"formula": "CuCo2F9", "space_group": "C2", "property": "relaxed structure and formation energy", "method": {"name": "r²SCAN+U (U = 2.3 eV on Co)", "program": "dft", "known_error": "On oxides and halides with a U in our tests, it missed measured formation enthalpies by 0.03 eV per atom and volumes by 1% on average. Its competing phases and elements may have used any of our builds. Put on one zero, their energies agreed within 0.13 meV per atom in nine of ten, but about one magnetic run in fifty ended in another state."}, "notes": ["The hull is built from a list of measured and predicted phases of these elements, in the same method. Most of those were relaxed by a learned potential and then loosely by DFT, which in a few left the potential's cell as it was.", "The energies of the metals with a U, and of O₂, F₂ and Cl₂, each have a shift that is fitted to measured formation enthalpies.", "In our tests on fluorides of Cr and Co, the method favoured the metal's higher valence by about 0.2 eV per metal atom, which bears on the energy above the hull.", "A label such as F1 counts that element's sites, in the structure's order.", "The formation energy is relative to fcc Cu, Co's fitted energy and F₂'s fitted energy.", "Our list of phases has no other structure of this formula, so none was compared.", "Its gap is called direct or indirect in the zone of the magnetic cell, which is twice as large as the crystal's primitive cell and folds its bands.", "r²SCAN+U can choose the wrong magnetic order, or give one to a crystal that really has none.", "With a U, an order of the d orbitals can distort a crystal far more than it really does."], "caution": "Some of these results are doubtful; see the notes after them.", "values": {"formation_energy_eV_per_atom": -1.955, "energy_above_hull_meV_per_atom": 25, "band_gap_eV": 1.46, "gap_is_direct": true, "least_direct_gap_eV": 1.46, "density_g_per_cm3": 3.62, "volume_Å3_per_atom": 13.46, "magnetic_order": "antiferromagnetic", "kind_of_order_is_decided_in_this_method": true, "net_moment_μB_per_formula_unit": 0.0, "dimensions_of_bonding": 3, "is_polar": true, "nearest_neighbours_Å": {"Co–F": 1.83, "Cu–F": 1.87}, "neighbours": {"Cu": "6 F (4 at 1.87 and 2 at 1.90 Å) [CuF₆ octahedron]", "Co": "6 F at 1.83 to 1.96 Å [CoF₆ octahedron]", "F1 and F5": "2 Co at 1.83 to 1.96 Å (172 to 176° apart)", "F2, F3 and F4": "1 Cu at 1.87 to 1.90 Å and 1 Co at 1.84 to 1.91 Å (Cu–F–Co 177°)"}, "shortest_distances_of_other_pairs_Å": {"Cu–Co": 3.74, "Co–Co": 3.79}, "lowest_mixture_of_other_formulas": [{"formula": "CoF3", "space_group": "C2/c", "share_of_atoms": 0.667, "formation_energy_eV_per_atom": -2.131}, {"formula": "CuF3", "space_group": "R-3c", "share_of_atoms": 0.333, "formation_energy_eV_per_atom": -1.678, "structure_is_from": "our own calculations"}], "energy_above_that_mixture_meV_per_atom": 25}, "structure": {"cell": {"a": 9.275, "b": 5.334, "c": 6.532, "beta": 90.34}, "sites": [["Cu", "2a", 0, 0, 0], ["Co", "4c", 0.1668, 0.5039, 0.3307], ["F", "2b", 0, 0.5164, 0.5], ["F", "4c", 0.0848, 0.2424, 0.1677], ["F", "4c", 0.0867, 0.743, 0.1614], ["F", "4c", 0.1623, 0.9957, 0.832], ["F", "4c", 0.2493, 0.2785, 0.508]], "relaxed_in": "r²SCAN+U (U = 2.3 eV on Co)", "before_relaxation": {"source": "a calculated one, made by putting other elements into a structure from the Materials Project or the Crystallography Open Database and relaxing it with the learned potential PET-OMat", "space_group": "P-3m1", "cell": {"a": 5.413, "c": 6.634}, "sites": [["Cu", "1a", 0, 0, 0], ["Co", "2d", "1/3", "2/3", 0.3306], ["F", "3f", 0.5, 0, 0.5], ["F", "6i", 0.1675, 0.8325, 0.1688]]}}, "notes_on_the_results": {"notes": ["A learned potential took the relaxation's first steps, and DFT finished it. Its relaxation looked for no distortion of lower symmetry, except any that an order of spins or orbitals brings. A separate calculation of its harmonic phonons, in the same method, gave an imaginary mode. That may mean that the crystal would distort at 0 K, but in a metal or a magnet it can also be only an error of that calculation. These values are for the structure as given.", "The crystal's relaxation began in space group P-3m1 with 12 atoms in the primitive cell, and didn't keep that symmetry.", "Through its 6 F, Cu shares corners with 6 Co. Through its 6 F, Co shares corners with 3 Cu and 3 Co (Co–F–Co 172 to 176°).", "Occupations of the d shells' natural orbitals, out of 1 for each spin, with U = 2.3 eV on Co: Co, majority 1.00, 0.99 × 2, 0.97 × 2 and minority 1.00, 0.30, 0.18, 0.13 × 2.", "The electrons with a U may settle in several states, and this is the lowest that a search found in this cell. The orbitals with a U have less symmetry than the starting structure, and the atoms were free to follow.", "The crystal has moments on Cu, which has no U, and in our tests on such compounds the gap in r²SCAN+U was typically a third of HSE06's."]}, "run_times": {"relaxation_and_ground_state": ["r²SCAN+U single point, 2 runs (spin-polarised): 17 s (12 atoms, 72 k-points) and 2.2 min (24 atoms, 30 k-points, light settings) on 4 vCPUs (AMD EPYC).", "r²SCAN+U search for the lowest filling of the orbitals, 3 runs (spin-polarised, light settings): from 41 s (24 atoms, 9 k-points) to 2.6 min (12 atoms, 18 k-points) on 4 vCPUs (AMD EPYC), summing to 4.5 min.", "r²SCAN+U single point, 16 runs: from 11 s (12 atoms, 72 k-points, spin-polarised) to 31 s (24 atoms, 30 k-points, spin-polarised, light settings) on 4 vCPUs (AMD EPYC), summing to 5.4 min.", "r²SCAN+U single point, 7 runs (spin-polarised): from 18 s (24 atoms, 36 k-points, light settings) to 34 s (24 atoms, 120 k-points) on 16 vCPUs (AMD EPYC), summing to 2.8 min.", "r²SCAN+U relaxation, 3 runs (spin-polarised): from 14 s (12 atoms, 60 k-points, 7 steps) to 41 s (12 atoms, 144 k-points, 10 steps) on 16 vCPUs (AMD EPYC), summing to 79 s.", "r²SCAN+U single point with band energies, 2 runs (24 atoms, 120 k-points, spin-polarised): 31 s (bands at 28 k-points) and 54 s (bands at 78 k-points) on 16 vCPUs (AMD EPYC).", "Together these used 2.3 vCPU-hours."]}}